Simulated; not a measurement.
{"formula": "RbCdGaF6", "space_group": "Imma", "property": "relaxed structure and formation energy", "method": {"name": "r²SCAN", "program": "dft", "known_error": "On oxides and halides in our tests, it missed measured formation enthalpies by 0.07 eV per atom and volumes by 1% on average. Its competing phases and elements may have used any of our builds. Put on one zero, their energies agreed within 0.13 meV per atom in nine of ten, but about one magnetic run in fifty ended in another state."}, "notes": ["The hull is built from a list of measured and predicted phases of these elements, in the same method. Most of those were relaxed by a learned potential and then loosely by DFT, which in a few left the potential's cell as it was.", "A label such as F1 counts that element's sites, in the structure's order.", "The formation energy is relative to bcc Rb, hcp Cd, α-Ga and F₂ molecules.", "Our list of phases has no other structure of this formula, so none was compared.", "The gap of a halide in r²SCAN is typically 25 to 35% too narrow, by our tests."], "values": {"formation_energy_eV_per_atom": -2.829, "energy_above_hull_meV_per_atom": 19, "cohesive_energy_eV_per_atom": 3.93, "band_gap_eV": 4.97, "gap_is_direct": true, "least_direct_gap_eV": 4.97, "density_g_per_cm3": 4.53, "volume_Å3_per_atom": 15.53, "magnetic_order": "none", "dimensions_of_bonding": 3, "is_polar": false, "nearest_neighbours_Å": {"Ga–F": 1.87, "Cd–F": 2.15, "Rb–F": 2.97}, "neighbours": {"Rb": "9 F (1 at 2.97, 4 at 2.99 and 4 at 3.11 Å) [3 more F at 3.73 to 3.81 Å]", "Cd": "8 F (2 at 2.15, 4 at 2.35 and 2 at 2.90 Å) [distorted CdF₈ hexagonal bipyramid]", "Ga": "6 F (4 at 1.87 and 2 at 1.89 Å) [GaF₆ octahedron, angles 86 to 94°]", "F1": "2 Cd at 2.15 Å (120° apart) and 1 Rb at 2.97 Å", "F2": "2 Ga at 1.89 Å (162° apart) and 2 Cd at 2.90 Å", "F3": "1 Ga at 1.87 Å, 1 Cd at 2.35 Å (Ga–F–Cd 119°) and 2 Rb at 2.99 and 3.11 Å"}, "shortest_distances_of_other_pairs_Å": {"Cd–Ga": 3.65, "Cd–Cd": 3.72, "Ga–Ga": 3.72, "Rb–Ga": 3.98}, "lowest_mixture_of_other_formulas": [{"formula": "RbGaF4", "space_group": "Pmmn", "share_of_atoms": 0.667, "formation_energy_eV_per_atom": -3.024, "structure_is_by_analogy": true}, {"formula": "CdF2", "space_group": "Fm-3m", "share_of_atoms": 0.333, "formation_energy_eV_per_atom": -2.495, "structure_is_from": "the Materials Project"}], "energy_above_that_mixture_meV_per_atom": 19}, "structure": {"cell": {"a": 7.443, "b": 7.449, "c": 10.087}, "sites": [["Rb", "4e", 0, 0.25, 0.6517], ["Cd", "4c", 0.25, 0.25, 0.25], ["Ga", "4a", 0, 0, 0], ["F", "4e", 0, 0.25, 0.3572], ["F", "4e", 0, 0.25, 1.0299], ["F", "16j", 0.1774, -0.0123, 0.1315]], "relaxed_in": "r²SCAN", "before_relaxation": {"source": "a calculated one from the Alexandria database", "space_group": "Imma", "cell": {"a": 7.609, "b": 7.68, "c": 10.412}, "sites": [["Rb", "4e", 0, 0.25, 0.6433], ["Cd", "4c", 0.25, 0.25, 0.25], ["Ga", "4a", 0, 0, 0], ["F", "4e", 0, 0.25, 0.3569], ["F", "4e", 0, 0.25, 0.9963], ["F", "16j", 0.1767, 0.0045, 0.1296]]}}, "notes_on_the_results": {"notes": ["DFT reaches this structure both by itself and after a learned potential has taken the relaxation's first steps. No distortion of lower symmetry was looked for, except any that an order of spins or orbitals brings, so the crystal may be unstable against one.", "Through its 8 F, Cd shares edges with 2 Cd and 4 Ga. Through its 6 F, Ga shares edges with 4 Cd, and corners with 2 Ga (Ga–F–Ga 162°). That count leaves out Rb.", "No moments survive from a start with parallel spins.", "The band gap is direct, at Γ. The valence bands are as high at the zone-boundary point k = (0, 0.5, 0.5), to within 0.01 eV. Here k is in the reciprocal axes of the conventional cell."]}, "run_times": {"relaxation_and_ground_state": ["The learned potential PET-MAD, first guess at the structure, which DFT may not use (18 atoms): 13 s on 4 vCPUs (AMD EPYC).", "r²SCAN single point, 3 runs (18 atoms): from 18 s (3×3×3 k-mesh, spin-polarised) to 30 s (5×5×5 k-mesh) on 4 vCPUs (Intel Xeon), summing to 69 s.", "r²SCAN relaxation (18 atoms, 45 k-points, 6 steps): 7 s on 16 vCPUs (AMD EPYC).", "r²SCAN relaxation (18 atoms, 3×3×3 k-mesh, 9 steps): 69 s on 4 vCPUs (Intel Xeon).", "r²SCAN single point with band energies (18 atoms, 45 k-points, bands at 55 k-points): 5 s on 16 vCPUs (AMD EPYC).", "r²SCAN single point with band energies (18 atoms, 45 k-points, bands at 26 k-points): 26 s on 4 vCPUs (Intel Xeon).", "Together these used 15 vCPU-minutes."]}}